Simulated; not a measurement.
{"formula": "Sc3CSeF", "space_group": "P2_1/m", "property": "relaxed structure and formation energy", "method": {"name": "r²SCAN", "program": "dft", "known_error": "On compounds other than oxides and halides in our tests, it missed measured formation enthalpies by 0.06 eV per atom and volumes by 1.6% on average. Its competing phases and elements may have used any of our builds. Put on one zero, their energies agreed within 0.13 meV per atom in nine of ten, but about one magnetic run in fifty ended in another state."}, "notes": ["The hull is built from a list of measured and predicted phases of these elements, in the same method. Most of those were relaxed by a learned potential and then loosely by DFT, which in a few left the potential's cell as it was.", "In our tests the cohesive energies of 22 transition metals missed by 0.4 eV per atom on average, and a compound carries its elements' errors in proportion.", "The states at the Fermi level are averaged over about 0.1 eV.", "A label such as Sc1 counts that element's sites, in the structure's order.", "Our list of phases has no other structure of this formula, so none was compared."], "caution": "Some of these results are doubtful; see the notes after them.", "structure": {"cell": {"a": 7.287, "b": 3.471, "c": 7.812, "beta": 99.72}, "sites": [["Sc", "2e", 0.0686, 0.25, 0.3569], ["Sc", "2e", 0.2105, 0.25, 0.946], ["Sc", "2e", 0.6456, 0.25, 0.3521], ["C", "2e", 0.15, 0.25, 0.656], ["Se", "2e", 0.6583, 0.25, 0.7054], ["F", "2e", 0.623, 0.25, 0.0763]], "relaxed_in": "r²SCAN", "before_relaxation": {"source": "a calculated one from the Alexandria database", "space_group": "P2_1/m", "cell": {"a": 7.316, "b": 3.483, "c": 7.905, "beta": 98.87}, "sites": [["Sc", "2e", 0.0716, 0.25, 0.3585], ["Sc", "2e", 0.202, 0.25, 0.9387], ["Sc", "2e", 0.6471, 0.25, 0.3543], ["C", "2e", 0.1472, 0.25, 0.6543], ["Se", "2e", 0.6554, 0.25, 0.7032], ["F", "2e", 0.6309, 0.25, 0.0772]]}}, "values": {"formation_energy_eV_per_atom": -1.84, "energy_above_hull_meV_per_atom": 60, "cohesive_energy_eV_per_atom": 5.69, "band_gap_eV": 0.0, "states_at_fermi_level_per_eV_per_atom": 0.48, "unenhanced_sommerfeld_coefficient_mJ_per_K2_per_mol_of_atoms": 1.13, "density_g_per_cm3": 4.18, "volume_Å3_per_atom": 16.23, "magnetic_order": "none", "kind_of_order_is_decided_in_this_method": false, "list_of_orders": [{"order": "parallel spins", "energy_meV_per_magnetic_atom": 0}, {"order": "no moments", "energy_meV_per_magnetic_atom": 0.1}], "dimensions_of_bonding": 3, "is_polar": false, "nearest_neighbours_Å": {"Sc–F": 2.13, "Sc–C": 2.23, "Sc–Se": 2.75}, "neighbours": {"Sc1": "3 C (1 at 2.31 and 2 at 2.35 Å), 2 Se at 2.75 Å and 10 Sc at 3.08 to 3.53 Å", "Sc2": "2 F at 2.14 Å, 1 C at 2.23 Å, 7 Sc at 3.22 to 3.53 Å and 2 Se at 3.23 Å [1 more F at 3.01 Å]", "Sc3": "1 F at 2.13 Å, 2 C at 2.29 Å, 3 Se (1 at 2.75 and 2 at 2.79 Å) and 5 Sc (1 at 3.08, 2 at 3.22 and 2 at 3.30 Å) [ScFC₂Se₃ octahedron, angles 77 to 98°]", "C": "6 Sc at 2.23 to 2.35 Å", "Se": "7 Sc (3 at 2.75, 2 at 2.79 and 2 at 3.23 Å)", "F": "3 Sc (1 at 2.13 and 2 at 2.14 Å)"}, "lowest_mixture_of_other_formulas": [{"formula": "Sc2CF2", "space_group": "P-3m1", "share_of_atoms": 0.417, "formation_energy_eV_per_atom": -2.698, "structure_is_from": "OQMD"}, {"formula": "Sc6CSe5", "space_group": "C2/m", "share_of_atoms": 0.308, "formation_energy_eV_per_atom": -1.71, "structure_is_by_analogy": true}, {"formula": "Sc6C3Se2", "space_group": "C2/m", "share_of_atoms": 0.211, "formation_energy_eV_per_atom": -1.18, "structure_is_from": "Alexandria"}, {"formula": "Sc", "share_of_atoms": 0.064}], "energy_above_that_mixture_meV_per_atom": 60}, "notes_on_the_results": {"notes": ["DFT reaches this structure both by itself and after a learned potential has taken the relaxation's first steps. No distortion of lower symmetry was looked for, except any that an order of spins or orbitals brings, so the crystal may be unstable against one.", "Through its 3 C and 2 Se, Sc1 shares edges with 9 Sc, and corners with 9 Sc (Sc–C/Se–Sc 93 to 177°). Through its 1 C, 2 Se and 2 F, Sc2 shares edges with 6 Sc, and corners with 9 Sc (Sc–C/Se–Sc 93 to 177°). Through its 2 C, 3 Se and 1 F, Sc3 shares edges with 11 Sc, and corners with 8 Sc (Sc–C/Se–Sc 126 to 176°).", "The formation energy is relative to hcp Sc (ferromagnetic in r²SCAN, unlike the real metal; the moments lower that metal by about 40 meV per Sc atom), graphite, trigonal Se and F₂ molecules.", "The magnetic order is undecided, since the lowest states are too close to rank with confidence. One of them has a net moment of 0.4 μB per formula unit, and the values are for another.", "This is the lowest state found from seven collinear starts. The list's distances and energies, per magnetic atom, are from rougher runs with fewer k-points, on the structure relaxed from parallel spins. With the two compared states relaxed and with the full k-points, this state lies 0.4 meV per magnetic atom below parallel spins. The atoms that count as magnetic here are 2/3 of the Sc."]}, "run_times": {"relaxation_and_ground_state": ["The learned potential PET-MAD, first guess at the structure, which DFT may not use (12 atoms): 12 s on 4 vCPUs (Intel Xeon).", "r²SCAN single point, 3 runs (12 atoms): from 16 s (180 k-points, light settings) to 19 s (48 k-points, spin-polarised) on 4 vCPUs (AMD EPYC), summing to 53 s.", "r²SCAN single point, 11 runs: from 9 s (12 atoms, 180 k-points, spin-polarised, light settings) to 49 s (24 atoms, 96 k-points, spin-polarised, light settings) on 16 vCPUs (AMD EPYC), summing to 3.8 min.", "r²SCAN relaxation, 3 runs (12 atoms): from 14 s (80 k-points, spin-polarised, 6 steps) to 29 s (192 k-points, spin-polarised, 8 steps) on 16 vCPUs (AMD EPYC), summing to 57 s.", "r²SCAN single point with band energies (12 atoms, 240 k-points, bands at 332 k-points): 14 s on 16 vCPUs (AMD EPYC).", "Together these used 84 vCPU-minutes."]}}